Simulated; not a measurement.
{"formula": "Rb2PaNp2Se6", "space_group": "C2/m", "property": "refractive index and optical absorption", "method": {"name": "r²SCAN+rVV10 by independent particles, moved to HSE06's gap, without excitons, local fields, phonons or spin–orbit coupling", "program": "dft", "known_error": "We have no test on magnets, and in our tests on 54 other crystals with direct gaps over 1.2 eV, it missed the refractive index measured below the gap by 3% on average."}, "notes": ["Spin–orbit coupling, which is left out, splits a partly filled f shell, and may change the gap and this spectrum markedly.", "The onsets share the error of HSE06's gap. We have no test on such magnets, and in our tests on four magnetic dioxides of actinides HSE06 missed the measured gap by 0.3 eV on average.", "Coordinates of k are in the reciprocal axes of the conventional cell.", "The remaining notes are on the crystal's structure and ground state.", "Few compounds of Pa have been made, so a missing competing phase is likelier than usual.", "A partly filled 5f shell has several states in r²SCAN, and a calculation can end in one that is up to 0.1 eV per atom above the lowest, with another gap and another ranking of the magnetic orders.", "The ground state's moments on protactinium and neptunium are the spins alone, without the orbital moments that spin–orbit coupling brings. The real moments on protactinium and neptunium, and their order, may be quite different, or they may vanish.", "r²SCAN puts the filled 5f levels of protactinium and neptunium too high and the empty ones too low, so the real gap may be much wider than r²SCAN's.", "With spin–orbit coupling a gap in r²SCAN+rVV10 is usually too narrow, so it needn't be nearer the real one than the gap without.", "r²SCAN+rVV10 can choose the wrong magnetic order, or give one to a crystal that really has none."], "caution": "Some of these results are doubtful; see the notes after them.", "values": {"refractive_index_at_long_wavelengths": 2.29, "electronic_permittivity": 5.23, "refractive_index_at_589_nm": 2.65, "refractive_index_at_589_nm_by_polarisation": {"perpendicular to the ab plane": 2.18, "along b": 2.64, "along a": 3.08}, "birefringence_at_long_wavelengths": 0.37, "birefringence_at_589_nm": 0.9, "abbe_number": null, "onset_of_direct_absorption_at_1_per_μm_eV": 2.0, "onset_above_band_gap_eV": 0.19, "onset_of_direct_absorption_at_10_per_μm_eV": 2.53, "direct_absorption_at_589_nm_per_μm": 6.3, "efficiency_of_an_ideal_solar_cell_0.5_μm_thick_by_direct_absorption_percent": 19.2}, "structure": {"cell": {"a": 7.392, "b": 12.756, "c": 8.399, "beta": 107.14}, "sites": [["Rb", "4g", 0, 0.1687, 0], ["Pa", "2c", 0, 0, 0.5], ["Np", "4h", 0, 0.3336, 0.5], ["Se", "4i", 0.2571, 0, 0.3028], ["Se", "8j", 0.2296, 0.1635, 0.6972]], "relaxed_in": "r²SCAN+rVV10", "starting_structure": "a calculated one from the Alexandria database"}, "ground_state": {"method": "r²SCAN+rVV10", "program": "dft", "energy_above_hull_meV_per_atom": 15, "magnetic_order": "ferromagnetic", "kind_of_order_is_decided_in_this_method": false}, "notes_on_the_results": {"notes": ["Every transition is moved up by 1.29 eV, which makes the least direct gap 1.97 eV, as in HSE06. The band gap in HSE06 is 1.81 eV, and without phonons nothing is absorbed between the two.", "The transition across r²SCAN+rVV10's least direct gap, at the zone-boundary point k = (0, 1, 0), is weak: its Kane energy 2|p|²/m is 0.04 eV, as a mean over polarisations. The first transition at that point whose mean Kane energy is 1 eV or more lies 2.36 eV higher.", "Some polarisation reaches 1 per μm at 1.97 eV, and at 2.50 eV all of them do, a spread of 0.53 eV. The first polarisation lies along a and the last nearly perpendicular to the ab plane, 86° apart. In between, the strongest absorption falls back to 1.4 per μm, at 2.40 eV.", "Up to 9 eV, the mean ε₂, smoothed by 0.1 eV, has peaks of 0.97 at 2.1 eV, 3.9 at 2.7 eV, 6.0 at 5.0 eV and 6.8 at 8.5 eV.", "Light of 589 nm lies above the direct gap, so the index there is the real part of a complex one, which we haven't tested and which can change fast with the wavelength. The mean index rises by 0.5650 from 656 to 486 nm, for an Abbe number of 2.9, which doesn't count, since the crystal absorbs at or near those wavelengths.", "Sunlight (AM1.5G) offers 19.3 mA/cm² above the band gap of 1.81 eV, of which a film 500 nm thick on a mirror, with no reflection at its front, absorbs 13.8 by direct transitions. With only the radiative loss of a perfect absorber with that gap, a film's efficiency would be 19.2%. That is as uncertain as the absorption near the edge.", "The shift exceeds the gap that it corrects, so the strength of the absorption near the edge is uncertain. Where that absorption is strong, the index is uncertain too, even at long wavelengths. In a magnet one shift for all transitions is crude, and those within an ion's own shell, which colour many such crystals, are missing. With Pa and Np, spin–orbit coupling could lower the edge by anything from almost nothing to about 1.2 eV, and no value from this spectrum is corrected for that. If p, d or f levels of Pa and Np form a band edge, spin–orbit coupling mixes them, which can brighten a weak or forbidden transition, though not one that parity forbids, and can shrink the spread between polarisations. r²SCAN+rVV10 misplaces the f levels of Pa and Np, so the transitions from or to them are unreliable.", "The remaining notes are on the crystal's structure and ground state.", "The magnetic order is undecided, since the lowest states are too close to rank with confidence.", "The gap depends on the order: in r²SCAN+rVV10 and on the same k-points, another state, with opposed spins and no net moment, has a gap that is 0.05 eV wider."]}, "run_times": {"this_property": ["HSE06 single point with band energies, 2 runs (11 atoms, 3×3×3 k-mesh, bands at 6 k-points, spin-polarised): 9.8 to 19 min each on 16 vCPUs (Intel Xeon).", "PBEsol+U single point, 2 runs (11 atoms, 8 k-points, spin-polarised): 36 s to 5.8 min each on 4 vCPUs (Intel Xeon).", "PBEsol+U search for the lowest filling of the orbitals (11 atoms, 8 k-points, spin-polarised, light settings): 3.6 min on 4 vCPUs (Intel Xeon).", "r²SCAN+rVV10 single point with independent-particle optics, 2 runs (11 atoms, 100 k-points, spin-polarised): 3.0 min (1 k-point for the optics, 55 empty bands) and 7.1 min (101 empty bands, k·p interpolation between the k-points) on 16 vCPUs.", "Together these used 11 vCPU-hours."]}}